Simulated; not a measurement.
{"formula": "V2Ni3Ga", "space_group": "Cmmm", "property": "Bader charges", "method": {"name": "r²SCAN, with Bader's analysis of the density", "program": "our DFT code", "known_error": "In our tests on over 100 crystals, our DFT code's and VASP's mean charges of an element differed by 0.01 e in the median, and by about 0.3 e at most, in perchlorates, where our DFT code's match a calculation with all the electrons."}, "notes": ["Sites are numbered by element in the order of the structure's list, and are given only where an element's atoms differ by 0.05 e or more.", "A Bader charge is not an oxidation state: in a salt it's usually smaller, and in an alloy it also counts how the atoms share the space.", "Our own script averages the atoms' charges, and gives any maximum of the density on a bond between two like atoms of a non-metal or metalloid to those atoms.", "Electrons between the atoms, as in an electride, count as an atom's unless the density has a maximum there.", "The remaining notes are on the crystal's structure and ground state.", "r²SCAN can give a metal moments that are too large, or that the real one lacks, and can choose the wrong order."], "values": {"mean_charges_e": {"V": 0.97, "Ni": -0.66, "Ga": 0.04}, "charges_of_unlike_sites_e": {"Ni1": -0.58, "Ni2": -0.7}, "mean_basin_volumes_Å3": {"V": 10.1, "Ni": 13.2, "Ga": 12.9}}, "structure": {"cell": {"a": 3.811, "b": 11.184, "c": 3.409}, "sites": [["V", "4i", 0, 0.3305, 0], ["Ni", "2c", 0.5, 0, 0.5], ["Ni", "4j", 0, 0.1678, 0.5], ["Ga", "2a", 0, 0, 0]], "relaxed_in": "r²SCAN", "starting_structure": "a calculated one from the Alexandria database"}, "ground_state": {"method": "r²SCAN", "program": "our DFT code", "energy_above_hull_meV_per_atom": 69, "magnetic_order": "ferromagnetic"}, "run_times": {"this_property": ["Our DFT code, r²SCAN single point with Bader charges (6 atoms, 1,536 k-points, spin-polarised): 31 s on 16 vCPUs (AMD EPYC)."]}}